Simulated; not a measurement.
{"material": "A free film of non-polar orthorhombic (Pbcn) Hf0.5Zr0.5O2 with (100) faces, 6 layers of cations thick, with its lattice free, bare", "series": ["A free film of non-polar orthorhombic (Pbcn) Hf0.5Zr0.5O2 with (100) faces, 6 layers of cations thick, bare. What changes is the strain.", "A free film of Hf0.5Zr0.5O2 with faces that come from the fluorite cube's {100}, 6 layers of cations thick, with its lattice free, bare. What changes is the phase and its face.", "A free film of a compound in the phase non-polar orthorhombic (Pbcn) with (100) faces, 6 layers of cations thick, with its lattice free, bare. What changes is the compound."], "method": "Plane-wave PAW DFT in VASP 6.6.1, with static nuclei and a 600 eV cutoff, on a neutral periodic film of Hf6Zr6O24 with 14 Å of vacuum and a dipole correction. It was cut from the crystal's r²SCAN+rVV10 structure (indexed on a cell of 4.949, 5.694 and 5.209 Å at 90.0°, 90.0° and 90.0°), with a face of 5.209 × 5.694 Å at 90.0°. Hf and Zr fill alternate planes, which cross the film. Energies are on a 2×2 k-mesh that is shifted off Γ. Levels are on a 2×2 one with Γ, which can miss a band's edge, and so are HSE06's energies, as differences from r²SCAN+rVV10's. One-shot HSE06 is HSE06's energy and levels on r²SCAN+rVV10's orbitals, without self-consistency. There is no vibrational energy, substrate or electrode. It began as the film that was found at that lattice with the help of the learned potential PET-MAD, whose search is in its own record, and r²SCAN+rVV10 then relaxed its atoms and its face's cell, with steps from PET-MAD. Areas are those before that, and its bonds are compared with the crystal's with that strain undone. Every atom was free, with no symmetry. The other functionals' values are single points on that structure and on its crystal's. By our own marks, a film keeps its phase if at most a twentieth of its middle layers' bonds break, as few are new, and as vectors they lie within 0.35 Å of the crystal's on average. A bond that moves by over 1.2 Å counts as broken.", "known_errors": ["r²SCAN+rVV10's bare surface energies, as means over Wulff shapes, against 17 measured on oxides, nearly all by calorimetry on powders: 28% off on average (our mark is 25%), and 7 are too large in size; the changes between them are 79% off (mark 50%), and 37 of 49 go the right way. This missed our marks. The measurements disagree too: monoclinic ZrO2 has 3.45 J/m² by its heat of solution (Radha et al., 2009), and 1.93 by that of adsorbing water (Drazin and Castro, 2015).", "r²SCAN+rVV10's shifts of the outer atoms, against 18 from diffraction on TiO2, Al2O3, MgO and ZnO: 64% off on average (our mark is 40%), and 12 are too large in size; 16 of 18 have the right sign. This missed our marks.", "The crystals' ionisation energies in HSE06, one-shot or self-consistent, against 9 from photoemission on oxides and GaN: 7% off on average (our mark is 10%), and 3 are too large in size; the changes between them are 71% off (mark 50%), and 24 of 27 go the right way. This missed our marks.", "A search with twice the effort, from another seed, found a lower form, by over 0.02 J/m², in 0 of 40 bare films that keep their phase. The largest gain was 0.00 J/m², or 0% of their mean surface energy.", "The records give the forms so found, but a film with no such start may have missed as much.", "In PBEsol, Quantum ESPRESSO's energies for each area differ from VASP's by 1.1% on average, in 82 of our bare films.", "On average over the 306 of our bare Hf0.5Zr0.5O2 films that had both, one-shot HSE06 differs from self-consistent HSE06 by 0.2% in the energy for each area, +0.05 eV (+0.6%) in the ionisation energy and +0.13 eV (+2.4%) in the gap."], "doubts": ["Some of these results are doubtful; see the notes after them."], "thickness_at_the_crystal's_density_nm": 1.48, "r²SCAN+rVV10_phase": "Of the 36 bonds that its middle has as cut, it has broken 0, and it has made 0 new. As vectors they lie 0.10 Å from the crystal's. The coordination there is 5.9. So it keeps its phase.", "energies": {"about": "The film's energy over that of its crystal, for the area of its two faces, so it's their mean.", "surface_energy_J_per_m2": {"r²SCAN+rVV10": 2.194, "r²SCAN": 1.942, "PBEsol": 1.786, "LDA": 2.036, "one-shot HSE06": 1.788, "HSE06": 1.783, "spread_as_percent_of_the_main_value": 19}, "the_compound's_usual_phase": "monoclinic (P2₁/c)", "the_film's_energy_over_that_phase's_crystal_meV_per_cation": {"r²SCAN+rVV10": 808.9, "r²SCAN": 706.6, "PBEsol": 697.2, "LDA": 822.7, "one-shot HSE06": 634.0, "HSE06": 634.3}, "its_own_crystal's_part_of_that_meV_per_cation": {"r²SCAN+rVV10": 131.9, "r²SCAN": 107.4, "PBEsol": 146.2, "LDA": 194.4, "one-shot HSE06": 82.2, "HSE06": 84.1}}, "r²SCAN+rVV10_stress": {"principal_strains_percent": [3.05, 1.6], "energy_gained_by_freeing_the_lattice_meV_per_cation": 19.8}, "levels_eV": {"the_top's_vacuum_over_the_bottom's": {"r²SCAN+rVV10": 0.0, "r²SCAN": 0.0, "PBEsol": 0.0, "LDA": 0.0, "HSE06": 0.0}, "about_the_edges": "Against the vacuum beside each face. The film's own edges are its last filled and first empty levels, wherever in the film they lie. The crystal's edges are those of the bulk, placed by the mean potential at the middle layers' cations, so they leave out surface states and confinement.", "the_film's_own_edges": {"r²SCAN+rVV10": {"top": {"ionisation_energy": 7.77, "electron_affinity": 3.1}, "bottom": {"ionisation_energy": 7.77, "electron_affinity": 3.1}, "gap": 4.67}, "one-shot HSE06": {"top": {"ionisation_energy": 8.53, "electron_affinity": 2.65}, "bottom": {"ionisation_energy": 8.53, "electron_affinity": 2.65}, "gap": 5.88}, "HSE06": {"top": {"ionisation_energy": 8.52, "electron_affinity": 2.76}, "bottom": {"ionisation_energy": 8.52, "electron_affinity": 2.76}, "gap": 5.76}}, "the_crystal's_edges": {"r²SCAN+rVV10": {"top": {"ionisation_energy": 8.14, "electron_affinity": 2.96}, "bottom": {"ionisation_energy": 8.14, "electron_affinity": 2.95}, "gap": 5.19}, "one-shot HSE06": {"top": {"ionisation_energy": 8.89, "electron_affinity": 2.49}, "bottom": {"ionisation_energy": 8.89, "electron_affinity": 2.49}, "gap": 6.4}, "HSE06": {"top": {"ionisation_energy": 8.9, "electron_affinity": 2.61}, "bottom": {"ionisation_energy": 8.9, "electron_affinity": 2.61}, "gap": 6.29}}}, "r²SCAN+rVV10_structure": {"about": "Coordinations are Hoppe's effective ones, with their weighted bond lengths. An anion's charge is Bader's, with its hydrogens'. A face's anions are those down to 1.2 Å under its outer layer of cations.", "space_group_within_0.05_A": "Pc", "its_cut_leaves_two_like_faces": true, "the_crystal": {"coordination": 5.8, "bond_A": 2.089, "bader_charge_e": 2.68, "anions": ["8 O on 3 cations at 2.10 Å, -1.34 e"]}, "layers_of_cations_from_the_top": {"coordination": [4.6, 5.9, 5.9, 5.9, 5.9, 4.6], "bond_A": [2.015, 2.095, 2.098, 2.098, 2.095, 2.015], "bader_charge_e": [2.56, 2.68, 2.68, 2.68, 2.68, 2.56]}, "spacings_between_them_A": [2.403, 2.41, 2.409, 2.41, 2.402], "their_changes_from_the_crystal's_percent": [-2.9, -2.6, -2.7, -2.6, -2.9], "each_face's_anions_and_any_foreign_ones_inside": {"top": ["2 O on 2 cations at 1.96 Å, -1.22 e", "2 O on 3 cations at 2.09 Å, -1.31 e"], "bottom": ["2 O on 2 cations at 1.96 Å, -1.22 e", "2 O on 3 cations at 2.09 Å, -1.31 e"]}, "cell_A": [[5.367, 0.004, 0.0], [0.005, 5.786, 0.0], [0.0, 0.0, 28.2]], "fractional_positions": {"O": "0.0756 0.5868 0.7516; 0.5709 0.4115 0.7511; 0.9259 0.3868 0.6733; 0.4241 0.6108 0.6715; 0.4201 0.1030 0.6692; 0.9234 0.8931 0.6683; 0.5712 0.8884 0.5898; 0.0750 0.1113 0.5893; 0.0756 0.6120 0.5814; 0.5727 0.3852 0.5809; 0.9187 0.3875 0.5044; 0.4150 0.6097 0.5039; 0.4149 0.1096 0.4961; 0.9187 0.8875 0.4956; 0.5726 0.8852 0.4192; 0.0755 0.1119 0.4186; 0.0749 0.6112 0.4107; 0.5711 0.3883 0.4103; 0.9233 0.3930 0.3317; 0.4199 0.6030 0.3309; 0.4238 0.1108 0.3285; 0.9257 0.8868 0.3267; 0.5707 0.9111 0.2490; 0.0752 0.0862 0.2484", "Zr": "0.7792 0.6348 0.7150; 0.7416 0.1649 0.6284; 0.7454 0.6712 0.5428; 0.7454 0.1712 0.4573; 0.7415 0.6648 0.3716; 0.7789 0.1345 0.2850", "Hf": "0.2787 0.3695 0.7118; 0.2402 0.8385 0.6280; 0.2460 0.3328 0.5427; 0.2460 0.8327 0.4573; 0.2401 0.3384 0.3721; 0.2785 0.8693 0.2883"}}, "notes_on_the_results": {"doubts": ["It isn't the lowest form, as even at the crystal's own lattice a film that we count as having left this phase lies 0.35 J/m² lower in r²SCAN+rVV10."]}, "run_times": ["a crystal's r²SCAN+rVV10 relaxation in VASP, with steps from PET-MAD, 2 runs (12 atoms): 255 to 406 s each on 16 vCPUs (AMD EPYC).", "a search of the faces with the learned potential PET-MAD, 2 runs (36 atoms): 135 to 244 s each on 16 vCPUs (AMD EPYC, Intel Xeon).", "a film's r²SCAN+rVV10 relaxation in VASP, with steps from PET-MAD, 6 runs (36 atoms): 629 to 1,318 s each on 16 vCPUs (AMD EPYC, Intel Xeon).", "relaxations with the learned potential PET-MAD, 4 runs (36 atoms): 49 to 71 s each on 8 vCPUs (AMD EPYC, Intel Xeon).", "a film's single points in VASP, in r²SCAN+rVV10, r²SCAN, PBEsol and the LDA, with Bader's charges by critic2 (36 atoms): 606 s on 16 vCPUs (AMD EPYC).", "a film's one-shot HSE06 single point in VASP, after one in r²SCAN+rVV10 (36 atoms): 515 s on 16 vCPUs (AMD EPYC).", "a film's HSE06 single point in VASP, after one in r²SCAN+rVV10 (36 atoms): 2,575 s on 32 vCPUs (Intel Xeon).", "a crystal's single points in VASP, in r²SCAN+rVV10, r²SCAN, PBEsol and the LDA, with Bader's charges by critic2 (12 atoms): 195 s on 8 vCPUs (AMD EPYC).", "a crystal's one-shot HSE06 single point in VASP, after one in r²SCAN+rVV10, 3 runs (12 atoms): 107 to 210 s each on 8 vCPUs (AMD EPYC, Intel Xeon).", "a crystal's HSE06 single point in VASP, after one in r²SCAN+rVV10 (12 atoms): 754 s on 16 vCPUs (AMD EPYC).", "a crystal's single points in VASP, in r²SCAN+rVV10, r²SCAN, PBEsol and the LDA, with Bader's charges by critic2, 2 runs (12 atoms): 199 to 322 s each on 16 vCPUs (AMD EPYC, Intel Xeon).", "a crystal's HSE06 single point in VASP, after one in r²SCAN+rVV10, 2 runs (12 atoms): 631 to 929 s each on 32 vCPUs (AMD EPYC, Intel Xeon)."]}